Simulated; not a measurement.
{"formula": "SrMgAgSi2", "space_group": "I-4m2", "property": "electric field gradients and quadrupole couplings", "method": {"name": "r²SCAN", "program": "dft", "known_error": "In our tests on 74 crystals, 83 quadrupole couplings of various elements lay typically 10% from the measured ones, and within 25% four times in five, though small ones can be far off."}, "notes": ["The gradients are for atoms at rest. Vzz is the tensor's principal value of largest size. A coupling is the size of eQVzz/h, for the isotope's tabulated quadrupole moment Q (Stone, IAEA, INDC(NDS)-0833, 2021)."], "caution": "Some of these results are doubtful; see the notes after them.", "structure": {"cell": {"a": 4.374, "c": 11.005}, "sites": [["Sr", "2a", 0, 0, 0], ["Mg", "2c", 0, 0.5, 0.25], ["Ag", "2d", 0, 0.5, 0.75], ["Si", "4e", 0, 0, 0.3928]], "relaxed_in": "r²SCAN", "starting_structure": "a calculated one from the Open Quantum Materials Database"}, "values": {"sites": {"Sr": {"Vzz_1e21_V_per_m2": 2.29, "asymmetry": 0.0, "isotope": "87Sr", "quadrupole_coupling_size_MHz": 16.9, "highest_NQR_line_MHz": 2.81}, "Mg": {"Vzz_1e21_V_per_m2": -0.87, "asymmetry": 0.0, "Vzz_axis": "along c", "isotope": "25Mg", "quadrupole_coupling_size_MHz": 4.16, "highest_NQR_line_MHz": 1.25}, "Ag": {"Vzz_1e21_V_per_m2": -3.62, "asymmetry": 0.0}, "Si": {"Vzz_1e21_V_per_m2": -2.21, "asymmetry": 0.04}}}, "ground_state": {"method": "r²SCAN", "program": "dft", "energy_above_hull_meV_per_atom": 10, "magnetic_order": "none"}, "notes_on_the_results": {"notes": ["At Sr, Ag and Si, a coarser mesh of k-points may change the gradient by up to a quarter, or by 0.04 × 10²¹ V/m² where it is small."]}, "run_times": {"this_property": ["r²SCAN single point with electric field gradients, 2 runs (5 atoms): 18 s (1,728 k-points) and 35 s (4,000 k-points) on 4 vCPUs (AMD EPYC)."]}}